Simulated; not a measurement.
{"formula": "NpCoGe", "space_group": "P-1", "property": "electric field gradients and quadrupole couplings", "method": {"name": "r²SCAN", "program": "dft", "known_error": "In our tests on 74 crystals, none a known magnet or with a U, 83 quadrupole couplings lay typically 10% from the measured ones, but small ones can be far off, and in four salts with nearly degenerate d orbitals Fe's Mössbauer splittings were mostly 1.6 to 3 times too large."}, "notes": ["The gradients are for atoms at rest. Vzz is the tensor's principal value of largest size. A coupling is the size of eQVzz/h, for the isotope's tabulated quadrupole moment Q (Stone, IAEA, INDC(NDS)-0833, 2021).", "Spin–orbit coupling is left out, which can move the gradients at and beside Np. In our tests it moved some heavy elements' by next to nothing, and Bi's in Bi₂Se₃ by over half.", "The gradients are those of the magnetic state, whose order, uneven filling of the orbitals or slight distortion can give a site a gradient or an asymmetry that the structure's symmetry forbids. Where it makes a site's atoms differ, the largest is given. An NQR line leaves out the hyperfine field of that order, which would split it.", "The remaining notes are on the crystal's structure and ground state.", "The crystal's structure is within 0.1 Å of space group C2/m.", "r²SCAN puts the magnetic metals Cr, Fe and Co too low in energy beside many of their compounds, so one that has been made can seem unstable, most of all where that element is among its competing phases.", "A partly filled 5f shell has several states in r²SCAN, and a calculation can end in one that is up to 0.1 eV per atom above the lowest, with another gap and another ranking of the magnetic orders. In our tests, r²SCAN's volumes for metals with moments on uranium, plutonium or americium ran from 6% too small to 15% too large. An order of the 5f electrons can distort a crystal far more here than it really does: in our tests it strained a cubic one by 3.5%.", "The ground state's moments on neptunium are the spins alone, without the orbital moments that spin–orbit coupling brings. The real moments on neptunium, and their order, may be quite different, and in many such metals they vanish.", "DFT can miss strong correlation in the 5f bands of neptunium, so the real states at the Fermi level may be quite different.", "r²SCAN can give a metal moments that are too large, or that the real one lacks, and can choose the wrong order."], "caution": "Some of these results are doubtful; see the notes after them.", "values": {"sites": {"Np": {"Vzz_1e21_V_per_m2": null}, "Co": {"Vzz_1e21_V_per_m2": -0.9, "asymmetry": 0.33, "Vzz_axis": "at 45° to its shortest bond (to Ge)", "isotope": "59Co", "quadrupole_coupling_size_MHz": 9.11, "highest_NQR_line_MHz": 1.93}, "Ge": {"Vzz_1e21_V_per_m2": 1.8, "asymmetry": 0.09, "isotope": "73Ge", "quadrupole_coupling_size_MHz": 8.52, "highest_NQR_line_MHz": 1.42}}}, "structure": {"cell": {"a": 4.203, "b": 4.204, "c": 6.452, "alpha": 86.33, "beta": 86.67, "gamma": 89.74}, "sites": [["Np", "2i", 0.2233, 0.2207, 0.3092], ["Co", "2i", 0.2542, 0.7457, 0.9999], ["Ge", "2i", 0.2638, 0.2655, 0.8008]], "relaxed_in": "r²SCAN", "starting_structure": "a calculated one from the Alexandria database"}, "ground_state": {"method": "r²SCAN", "program": "dft", "energy_above_hull_meV_per_atom": 15, "magnetic_order": "ferrimagnetic"}, "notes_on_the_results": {"notes": ["In 10²¹ V/m², Vzz comes out as +20.1 (asymmetry 0.19) at Np. That isn't given as a value, since the f shell may be partly filled, and this calculation can't be relied on for which of its orbitals are filled.", "By Löwdin's projections, Co's d orbitals hold 7.79 electrons, and dxy + dx²−y² − (dxz + dyz)/2 − dz² is −0.04, with z along the axis of Vzz. These counts move charge from anions to cations, so they compare only between sites with like neighbours, and to about 0.03 electron. A positive imbalance makes Vzz more positive, but uneven p orbitals, which aren't counted, often outweigh it.", "At Ge, a coarser mesh of k-points may change the gradient by up to a quarter, or by 0.04 × 10²¹ V/m² where it is small.", "The remaining notes are on the crystal's structure and ground state.", "The crystal's relaxation began in space group Cmcm with 6 atoms in the primitive cell, and didn't keep that symmetry.", "The crystal lies 15 meV per atom above another structure of this formula, one built by analogy in space group Pnma."]}, "run_times": {"this_property": ["r²SCAN single point with electric field gradients, 2 runs (12 atoms, spin-polarised): 1.7 min (490 k-points) and 9.4 min (968 k-points) on 16 vCPUs.", "r²SCAN single point (12 atoms, 490 k-points, spin-polarised): 1.9 min on 16 vCPUs (AMD EPYC).", "Together these used 3.5 vCPU-hours."]}}